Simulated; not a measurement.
{"formula": "YScMgCo", "space_group": "P4mm", "property": "electric field gradients and quadrupole couplings", "method": {"name": "r²SCAN", "program": "dft", "known_error": "In our tests on 74 crystals, none a known magnet or with a U, 83 quadrupole couplings lay typically 10% from the measured ones, but small ones can be far off, and in four salts with nearly degenerate d orbitals Fe's Mössbauer splittings were mostly 1.6 to 3 times too large."}, "notes": ["The gradients are for atoms at rest. Vzz is the tensor's principal value of largest size. A coupling is the size of eQVzz/h, for the isotope's tabulated quadrupole moment Q (Stone, IAEA, INDC(NDS)-0833, 2021).", "The gradients are those of the magnetic state, whose order, uneven filling of the orbitals or slight distortion can give a site a gradient or an asymmetry that the structure's symmetry forbids. Where it makes a site's atoms differ, the largest is given. An NQR line leaves out the hyperfine field of that order, which would split it.", "The remaining notes are on the crystal's structure and ground state.", "r²SCAN puts the magnetic metals Cr, Fe and Co too low in energy beside many of their compounds, so one that has been made can seem unstable, most of all where that element is among its competing phases.", "r²SCAN can give a metal moments that are too large, or that the real one lacks, and can choose the wrong order."], "caution": "Some of these results are doubtful; see the notes after them.", "values": {"sites": {"Y": {"Vzz_1e21_V_per_m2": -1.57, "asymmetry": 0.0}, "Sc": {"Vzz_1e21_V_per_m2": 1.97, "asymmetry": 0.0, "Vzz_axis": "along c", "isotope": "45Sc", "quadrupole_coupling_size_MHz": 10.5, "highest_NQR_line_MHz": 2.24}, "Mg": {"Vzz_1e21_V_per_m2": -0.91, "asymmetry": 0.0, "isotope": "25Mg", "quadrupole_coupling_size_MHz": 4.37, "highest_NQR_line_MHz": 1.31}, "Co": {"Vzz_1e21_V_per_m2": 0.7, "asymmetry": 0.0, "isotope": "59Co", "quadrupole_coupling_size_MHz": 7.12, "highest_NQR_line_MHz": 1.52}}}, "structure": {"cell": {"a": 3.327, "c": 7.869}, "sites": [["Y", "1a", 0, 0, 0], ["Sc", "1a", 0, 0, 0.3982], ["Mg", "1b", 0.5, 0.5, 0.6806], ["Co", "1b", 0.5, 0.5, 0.2225]], "relaxed_in": "r²SCAN", "starting_structure": "a calculated one from the Alexandria database"}, "ground_state": {"method": "r²SCAN", "program": "dft", "energy_above_hull_meV_per_atom": 31, "magnetic_order": "ferromagnetic"}, "notes_on_the_results": {"notes": ["At Y, Mg and Co, a coarser mesh of k-points may change the gradient by up to a quarter, or by 0.04 × 10²¹ V/m² where it is small."]}, "run_times": {"this_property": ["r²SCAN single point with electric field gradients, 2 runs (4 atoms, spin-polarised): 50 s (4,536 k-points) and 97 s (11,520 k-points) on 16 vCPUs (AMD EPYC)."]}}